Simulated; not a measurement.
{"formula": "Co3Ru", "space_group": "P-6m2", "property": "core-level shift in X-ray photoemission", "of": {"line": "Ru 3d", "reference": "ruthenium, in space group 194"}, "method": {"name": "r²SCAN without spin–orbit coupling, with a core electron lifted to the Fermi level on one atom in a supercell of 72 atoms, and the valence electrons relaxed (ΔSCF). Our own script subtracts the reference crystal's result", "program": "VASP 6.6.1", "known_error": "Our only tests on magnets were ten lines of Fe, Co, Ni, NiO, Co₃Sn₂S₂, CuBi₂O₄ and VN (to which r²SCAN gives moments), of which divalent Cu's lay 1.5 eV below the measured one, and the others from 0.7 below to 0.4 above, while in ionic oxides without moments most lines were about 1 eV too high."}, "notes": ["A positive shift is a higher binding energy than the reference's. The initial-state part is from the level's depth in the ground state, and the screening part is positive where the hole is screened less well than in the reference. Satellites, vibrations and surfaces are left out.", "The level's depth is from the crystal's own cell, and the screening part from two runs of the supercell with the same settings, with the hole and without. There the hole's atom is a species of its own, and the others may have softer PAW files.", "The reference was calculated at its measured structure.", "The remaining notes are on the crystal's structure and ground state.", "r²SCAN puts the magnetic metals Cr, Fe and Co too low in energy beside many of their compounds, so one that has been made can seem unstable, most of all where that element is among its competing phases.", "r²SCAN can give a metal moments that are too large, or that the real one lacks, and can choose the wrong order."], "caution": "The crystal's structure or ground state is in some doubt; see the notes after the results.", "values": {"binding_energy_from_the_fermi_level_eV": 279.74, "binding_energy_shift_eV": -0.26, "initial_state_part_eV": -0.24, "screening_part_eV": -0.02, "counted_from": "the Fermi level", "reference_counted_from": "the Fermi level"}, "structure": {"cell": {"a": 2.574, "c": 8.062}, "sites": [["Co", "1a", 0, 0, 0], ["Co", "2h", "1/3", "2/3", 0.2428], ["Ru", "1b", 0, 0, 0.5]], "relaxed_in": "r²SCAN", "starting_structure": "an ordered model of a disordered alloy, made by putting other elements into a structure from the Materials Project or the Crystallography Open Database and relaxing it with the learned potential PET-OMat"}, "ground_state": {"method": "r²SCAN", "program": "our DFT code", "energy_above_hull_meV_per_atom": 150, "magnetic_order": "antiferromagnetic"}, "notes_on_the_results": {"notes": ["The spins were started in the crystal's antiferromagnetic order. The reference, ruthenium, is calculated with no moments allowed, so any shift includes what the moments themselves do.", "The remaining notes are on the crystal's structure and ground state.", "Another structure of this formula, one built by analogy with a form of RuIr₃, in space group I4/mmm, lies 11 meV per atom below the crystal."]}, "run_times": {"this_property": ["VASP, r²SCAN ground state with its core levels, 2 runs: 35 s (2 atoms, 9,216 k-points) and 7.5 min (8 atoms, 1,083 k-points, spin-polarised) on 16 vCPUs (AMD EPYC).", "VASP, r²SCAN ΔSCF core-level binding energy from a ground state and a core-hole run, 2 runs: 7.2 min (36 atoms, 4×4×4 k-mesh) and 70 min (72 atoms, 32 k-points, spin-polarised) on 16 vCPUs (AMD EPYC).", "Together these used 23 vCPU-hours.", "Its runs, timed or not, include those on its reference."]}}